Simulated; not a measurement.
{"formula": "MgAuAl4Ge2", "space_group": "R-3m", "property": "optical response and colour of a metal", "method": {"name": "r²SCAN", "program": "dft", "known_error": "In our tests on 21 metals, its reflectance near 633 nm missed the measured one by 4 percentage points in the median, but by 19 to 28 in copper, TiN and AuAl₂, and in an earlier test by 38 in VN."}, "notes": ["The spectrum is that of independent particles, without local fields or spin–orbit coupling. The free electrons' damping isn't calculated, but taken as 0.1 eV. The transitions between bands are smeared by 0.1 eV, and their lifetimes, which would smooth peaks and dips, are left out.", "A reflectance is a flat surface's at normal incidence, and the colour is that of its mirror reflection in daylight. They and ε are means over polarisations. The film is free-standing and has that mean ε, and the sunlight is AM1.5G. The sphere is far smaller than the wavelength, and a value for a range is a mean over photon energy.", "The lowest plasmon is taken as the first energy at which ε₁ rises through zero with an ε₂ under 2, or under 5 if that zero is sharp. The strongest peak of energy loss can lie far higher. Over 8 eV ε₁ often grazes zero, so the plasmon can be many eV wide, and another zero could have counted. Its energy hasn't been tested against measurement."], "structure": {"cell": {"a": 4.143, "c": 30.96}, "sites": [["Mg", "3a", 0, 0, 0], ["Au", "3b", 0, 0, 0.5], ["Al", "6c", 0, 0, 0.1962], ["Al", "6c", 0, 0, 0.4154], ["Ge", "6c", 0, 0, 0.2804]], "relaxed_in": "r²SCAN", "starting_structure": "a calculated one, made by putting other elements into a structure from the Materials Project or the Crystallography Open Database and relaxing it with the learned potential PET-OMat"}, "values": {"unscreened_plasma_energy_of_free_electrons_eV": 3.85, "least_unscreened_plasma_energy_over_polarisations_eV": 3.23, "polarisation_of_plasmon_and_onset": "across c", "lowest_plasmon_eV": 15.84, "interband_onset_eV": null, "reflectance_percent": {"450 nm": 50, "550 nm": 46, "633 nm": 42, "650 nm": 41}, "permittivity_at_633_nm": {"ε1": 16, "ε2": 12}, "interband_ε2": {"0.5 eV": 21, "0.75 eV": 19, "1 eV": 11, "1.25 eV": 9.1, "1.5 eV": 10, "2 eV": 13, "3 eV": 31, "5 eV": 7.7}, "colour_CIELAB": {"L*": 73, "a*": -2, "b*": -5, "C*": 5}, "sunlight_absorbed_by_an_opaque_piece_percent": 53, "daylight_through_a_10_nm_film_percent": 24, "width_of_hyperbolic_range_eV": 0.0, "absorption_of_a_small_sphere_in_water_um2_per_um3": {"400 to 700 nm": 6.1, "700 to 1350 nm": 6.2}, "mean_interband_ε2_from_800_to_2500_nm": 14}, "ground_state": {"method": "r²SCAN", "program": "dft", "energy_above_hull_meV_per_atom": 0, "magnetic_order": "none"}, "notes_on_the_results": {"notes": ["The free electrons' plasma energy is 3.85 eV (4.1 across c and 3.2 along c). The plasmon is given for light polarised across c, where the crystal conducts best. That polarisation's ε₁ first rises through zero at 1.15 eV, but with an ε₂ of 13 that is too damped to count as a plasmon. The lowest zero that is sharp, or has little loss, is the plasmon at 15.84 eV.", "Up to 8 eV, the mean ε₂ of the transitions between bands has local peaks of 30 at 0.6 eV and 37 at 3.2 eV. For light polarised across c, the ε₂ of the transitions between bands is already over 1 at 0.3 eV, the lowest energy that is looked at, so no onset is given. A clear window, in which it stays under 1 just above the plasmon, is looked for only where the plasmon lies under 5 eV.", "At 633 nm, by axis, ε is 13 + 9.3i across c and 20 + 19i along c. Depending on the polarisation, it reflects 38% across c and 49% along c, a contrast of 10 points by the unrounded values.", "Between 0.5 and 5 eV, a small sphere of it in water absorbs with its most prominent peak at 1.24 eV, where its cross-section for each volume is 7.3 μm² per μm³ and ε is 1.8 + 11i for the polarisation that absorbs most. By 5 eV that cross-section has risen further, to 47. The sphere's plasmon needs ε₁ near −3.5 and a small ε₂.", "From 0.85 eV to 1.15 eV, ε₁ is negative for one polarisation and positive for another, and that is the widest of several such stretches. But to count as hyperbolic it has to be larger in size than ε₂ in both, and no such range is 0.05 eV wide. Within that stretch it comes nearest at 0.92 eV, where ε is −5.2 + 13i across c and 4.2 + 9.7i along c."]}, "run_times": {"this_property": ["r²SCAN single point with independent-particle optics (8 atoms, 432 k-points, 45 empty bands, k·p interpolation between the k-points): 14 min on 4 vCPUs (AMD EPYC)."]}}